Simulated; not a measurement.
{"material": "amorphous Ga₆₂Al₃₈ oxide", "family": "amorphous oxide semiconductors", "design": {"base": "Ga", "second": "Al", "second_percent": 38, "third": null, "third_percent": 0, "fourth": null, "fourth_percent": 0}, "nominal_atomic_percent": {"Al": 15.2, "Ga": 24.8, "O": 60.0}, "method": "One cell of this glass, which learned potentials quenched from the melt and DFT then relaxed. One cell's values scatter about the glass's. Springs kept the hot anions from pairing. So fast a quench leaves more disorder than a real glass has, and the composition may really crystallise or unmix. VASP then calculated the cells in r²SCAN+rVV10 at one k-point, without spin. A cell counts as relaxed if no force is over 0.15 eV/Å. A learned potential proposes how the ions follow a strain or a field, and directions in which it slides are pinned. That can leave one cell's modulus a fifth too high. The moduli are Voigt's averages, an upper bound. Neighbours are counted within 1.32 times the cation's usual distance to its three nearest anions, and their means are over the cations. The mean bond length averages each kind of bond's median. The formation energy is from the elements' crystals and molecules, whose runs had their own cutoff and k-meshes, with no correction. The electrons' responses are plain r²SCAN's. The spectrum is of independent electrons on a finer mesh, with the empty bands raised by HSE06's shift. Tauc's line is fitted where α is 30,000 to 200,000 per cm, and no gap is given where it ends well below the cells' lowest transitions. The index is at 633 nm, from ε∞ in a finite field, with that spectrum's dispersion.", "check_against_measurements": {"summary": "Against measurements on dense films and bulk glasses of oxides and oxynitrides, this method's mean error, and its root-mean-square error in a change, were: density 1% low and 5% (45 cases); Young's modulus 18% low and 21% (29 cases); index 1% high and 3% (34 cases); dielectric constant κ 3% low and 37% (76 cases); Tauc gap 13% low and 23% (31 cases, and 1 with no value). Over amorphous materials of all sorts, they were 1% high and 2% for 50 bond lengths, and 1% high and 13% for 53 coordination numbers. No formation energy or thermal conductivity was compared.", "properties": {"density": {"bar": "met", "least_change_taken_as_resolved": "12%"}, "Young's modulus": {"bar": "missed, with an error in a change of 21% (23% among films), against a bar of 11% and 64% for predicting no change", "least_change_taken_as_resolved": "26%"}, "refractive index": {"bar": "missed, with an error in a change of 4.1% among films, against a bar of 3.5% and 19% for predicting no change", "least_change_taken_as_resolved": "7%"}, "dielectric constant κ": {"bar": "missed, with an error in a change of 37% (45% among films), against a bar of 15% and 90% for predicting no change", "least_change_taken_as_resolved": "57%"}, "mean bond length": {"bar": "missed, with an error in a change of 2.7% among films, against a bar of 2% and 22% for predicting no change", "least_change_taken_as_resolved": "4%"}, "mean coordination number": {"bar": "missed, with an error in a change of 13% (15% among films), against a bar of 10% and 69% for predicting no change", "least_change_taken_as_resolved": "17%"}}}, "atoms_in_the_cell": {"Al": 16, "Ga": 24, "O": 60}, "density_g_per_cm3": 4.564, "youngs_modulus_gpa": 143.352, "mean_coordination": 4.55, "mean_bond_length_angstrom": 1.856, "formation_energy_ev_per_atom": -2.489, "static_dielectric_constant": 10.853, "refractive_index": 1.816, "bulk_modulus_gpa": 125.185, "shear_modulus_gpa": 54.75, "electronic_dielectric_constant": 3.224, "hse06_gap_between_levels_at_gamma_ev": 4.108, "failures": [], "structure_from_the_learned_potential": {"cubic_cell_side_angstrom": 10.401, "positions_angstrom": {"Al": [[4.759, 6.406, 2.471], [6.377, 5.671, 6.485], [3.538, 9.282, 1.472], [2.72, 3.086, 8.004], [9.694, 2.39, 0.092], [8.559, 1.177, 2.684], [5.993, 3.714, 3.807], [4.01, 7.51, 7.786], [5.457, 8.19, 10.054], [1.241, 0.501, 9.002], [2.221, 6.635, 2.424], [10.035, 5.554, 0.994], [1.75, 5.437, 8.704], [6.265, 9.126, 2.185], [4.306, 0.881, 9.446], [0.925, 9.652, 3.264]], "Ga": [[9.029, 0.424, 7.089], [4.164, 5.254, 10.302], [0.514, 6.913, 4.63], [1.379, 8.652, 7.409], [7.393, 0.454, 10.024], [5.592, 2.741, 6.981], [2.077, 1.653, 1.431], [0.418, 1.454, 4.97], [0.355, 3.708, 2.918], [4.144, 0.067, 6.421], [7.11, 5.251, 0.818], [8.263, 3.147, 4.921], [8.453, 7.351, 9.932], [9.097, 7.113, 6.869], [3.12, 2.76, 4.415], [5.212, 2.545, 1.076], [3.525, 5.701, 5.214], [5.486, 0.7, 3.992], [6.746, 9.081, 6.948], [0.509, 4.301, 6.085], [7.747, 6.165, 3.552], [8.387, 8.947, 4.146], [8.486, 4.25, 8.359], [0.961, 7.849, 0.023]], "O": [[1.666, 5.584, 5.292], [9.814, 4.198, 4.553], [5.659, 9.812, 5.578], [7.697, 2.834, 3.194], [9.402, 5.217, 7.032], [6.717, 4.249, 7.57], [5.056, 1.091, 7.745], [4.276, 4.213, 4.401], [1.286, 7.939, 3.387], [5.912, 1.506, 10.132], [9.551, 9.862, 3.041], [10.146, 1.891, 3.235], [10.218, 3.711, 1.092], [6.75, 6.863, 10.313], [6.862, 9.304, 0.466], [8.626, 5.259, 9.93], [3.015, 4.311, 9.299], [2.068, 10.304, 2.023], [0.274, 7.852, 6.23], [8.348, 9.483, 5.93], [5.683, 4.184, 0.263], [7.684, 0.011, 8.249], [3.509, 5.525, 1.584], [7.038, 7.926, 3.294], [3.59, 1.926, 0.442], [9.001, 2.608, 8.911], [9.246, 1.902, 5.95], [3.6, 6.812, 3.718], [5.51, 8.55, 8.215], [0.375, 0.187, 7.515], [8.533, 1.285, 0.874], [2.691, 1.37, 8.503], [1.586, 2.778, 5.511], [3.171, 9.03, 7.003], [1.418, 9.159, 9.262], [9.737, 7.512, 0.857], [0.782, 1.423, 0.029], [9.071, 7.074, 4.532], [8.503, 5.49, 2.025], [7.258, 7.16, 6.71], [7.152, 0.117, 3.201], [2.267, 6.868, 7.84], [7.019, 4.976, 4.919], [1.196, 4.01, 7.78], [6.411, 2.498, 5.33], [9.297, 7.949, 8.495], [4.321, 6.848, 9.45], [2.113, 2.893, 2.798], [4.167, 9.674, 10.224], [3.917, 1.194, 4.946], [1.239, 10.305, 4.833], [0.897, 5.986, 10.089], [5.179, 2.384, 2.87], [3.949, 3.482, 6.874], [4.69, 6.324, 6.51], [4.752, 10.009, 2.615], [0.788, 5.57, 2.515], [2.399, 7.893, 1.164], [6.095, 5.296, 2.645], [5.008, 7.878, 1.515]]}}, "structure_relaxed_by_dft": {"cubic_cell_side_angstrom": 10.37, "positions_angstrom": {"Al": [[4.773, 6.416, 2.459], [6.398, 5.651, 6.471], [3.517, 9.271, 1.447], [2.694, 3.059, 7.987], [9.671, 2.426, 0.062], [8.542, 1.2, 2.679], [5.977, 3.714, 3.763], [3.981, 7.457, 7.733], [5.393, 8.094, 9.976], [1.229, 0.496, 8.957], [2.21, 6.651, 2.44], [9.979, 5.521, 0.954], [1.717, 5.404, 8.683], [6.254, 9.123, 2.174], [4.3, 0.853, 9.394], [0.928, 9.622, 3.256]], "Ga": [[8.98, 0.496, 7.076], [4.111, 5.205, 10.294], [0.463, 6.881, 4.639], [1.357, 8.643, 7.362], [7.433, 0.549, 9.946], [5.549, 2.708, 6.919], [2.039, 1.674, 1.412], [0.418, 1.449, 4.964], [0.386, 3.738, 2.915], [4.109, 0.039, 6.374], [7.127, 5.199, 0.713], [8.237, 3.201, 4.889], [8.298, 7.853, 10.218], [9.088, 7.045, 7.149], [3.127, 2.768, 4.399], [5.176, 2.522, 1.073], [3.526, 5.712, 5.185], [5.484, 0.711, 3.986], [6.726, 9.044, 6.897], [0.512, 4.286, 6.07], [7.724, 6.143, 3.497], [8.379, 8.911, 4.13], [8.439, 4.105, 8.311], [0.915, 7.84, 0.009]], "O": [[1.668, 5.574, 5.273], [9.791, 4.255, 4.529], [5.623, 9.747, 5.52], [7.667, 2.845, 3.165], [9.36, 5.162, 7.056], [6.693, 4.19, 7.522], [5.051, 1.055, 7.705], [4.287, 4.218, 4.394], [1.31, 7.928, 3.442], [5.891, 1.472, 10.106], [9.529, 9.862, 3.014], [10.119, 1.918, 3.241], [10.296, 3.688, 1.076], [6.774, 6.828, 10.21], [7.033, 9.259, 0.453], [8.609, 4.931, 9.936], [2.953, 4.258, 9.301], [2.059, 10.29, 2.02], [0.188, 7.766, 6.29], [8.303, 9.544, 5.88], [5.638, 4.152, 0.253], [7.653, 10.329, 8.219], [3.495, 5.539, 1.606], [6.987, 7.912, 3.261], [3.57, 1.883, 0.419], [8.958, 2.407, 8.811], [9.223, 1.977, 5.946], [3.626, 6.845, 3.708], [5.477, 8.498, 8.169], [0.361, 0.17, 7.477], [8.519, 1.342, 0.878], [2.687, 1.338, 8.45], [1.588, 2.779, 5.491], [3.15, 8.964, 6.943], [1.458, 9.142, 9.231], [9.713, 7.518, 0.973], [0.762, 1.411, 0.005], [9.031, 7.09, 4.422], [8.477, 5.448, 1.985], [7.294, 7.134, 6.734], [7.131, 0.138, 3.148], [2.25, 6.812, 7.794], [7.028, 4.943, 4.91], [1.158, 3.962, 7.779], [6.378, 2.456, 5.274], [9.294, 7.971, 8.707], [4.283, 6.779, 9.396], [2.135, 2.91, 2.785], [4.204, 9.616, 10.176], [3.884, 1.182, 4.924], [1.218, 10.249, 4.848], [0.843, 5.987, 10.038], [5.137, 2.38, 2.866], [3.916, 3.48, 6.861], [4.719, 6.31, 6.475], [4.739, 10.0, 2.568], [0.782, 5.586, 2.494], [2.379, 7.888, 1.16], [6.079, 5.279, 2.638], [5.036, 7.866, 1.46]]}}, "run_times": ["melt and quench on the learned potential PET-MAD-S 1.6 (with VASP's single points, to correct its pressure), 6 runs (100 atoms): 1,541 to 3,736 s each on 16 vCPUs (AMD EPYC, Intel Xeon).", "r²SCAN+rVV10 relaxation in VASP, 6 runs (100 atoms): 442 to 1,006 s each on 16 vCPUs (AMD EPYC, Intel Xeon).", "r²SCAN response to a field in VASP, 4 runs (100 atoms): 1,705 to 2,541 s each on 16 vCPUs (AMD EPYC).", "r²SCAN+rVV10 force constants in VASP, 4 runs (100 atoms): 1,081 to 2,456 s each on 16 vCPUs (AMD EPYC).", "r²SCAN+rVV10 elastic constants in VASP, 6 runs (100 atoms): 1,301 to 1,874 s each on 16 vCPUs (AMD EPYC, Intel Xeon).", "HSE06 levels in VASP, 4 runs (100 atoms): 191 to 331 s each on 16 vCPUs (AMD EPYC).", "r²SCAN optical spectrum in VASP, 4 runs (100 atoms): 1,053 to 2,249 s each on 16 vCPUs (AMD EPYC, Intel Xeon)."]}